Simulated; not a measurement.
{"formula": "Eu2F5", "space_group": "C2/c", "property": "electric field gradients and quadrupole couplings", "method": {"name": "r²SCAN", "program": "dft", "known_error": "In our tests on 74 crystals, none a known magnet or with a U, 83 quadrupole couplings lay typically 10% from the measured ones, but small ones can be far off, and in four salts with nearly degenerate d orbitals Fe's Mössbauer splittings were mostly 1.6 to 3 times too large."}, "notes": ["The gradients are for atoms at rest. Vzz is the tensor's principal value of largest size. A site's number counts its element's sites in the structure's order.", "Spin–orbit coupling is left out, which can move the gradients at and beside Eu. In our tests it moved some heavy elements' by next to nothing, and Bi's in Bi₂Se₃ by over half.", "The gradients are those of the magnetic state, whose order, uneven filling of the orbitals or slight distortion can give a site a gradient or an asymmetry that the structure's symmetry forbids. Where it makes a site's atoms differ, the largest is given.", "The remaining notes are on the crystal's structure and ground state.", "r²SCAN can make the volume of a compound of divalent Eu 5% too small. It also binds trivalent Eu too weakly, by about 0.6 eV for each Eu atom beyond its usual error, in our test against measurement.", "r²SCAN can choose the wrong magnetic order in a metal."], "caution": "The crystal's structure or ground state is in some doubt; see the notes after the results.", "values": {"sites": {"Eu": {"Vzz_1e21_V_per_m2": null}, "F1": {"Vzz_1e21_V_per_m2": 2.49, "asymmetry": 0.33, "Vzz_axis": "at 24° to its shortest bond (to Eu)"}, "F2": {"Vzz_1e21_V_per_m2": -1.85, "asymmetry": 0.3, "Vzz_axis": "at 88° to its shortest bond (to Eu)"}, "F3": {"Vzz_1e21_V_per_m2": -2.78, "asymmetry": 0.29, "Vzz_axis": "at 88° to its shortest bond (to Eu)"}}}, "structure": {"cell": {"a": 12.888, "b": 5.043, "c": 6.338, "beta": 100.46}, "sites": [["Eu", "8f", 0.1139, 0.2216, 0.0898], ["F", "4e", 0, 0.9097, 0.25], ["F", "8f", 0.0796, 0.3569, 0.4308], ["F", "8f", 0.2177, 0.0762, 0.835]], "relaxed_in": "r²SCAN", "starting_structure": "a guess, made by putting other elements into another crystal's structure, and relaxing or resizing it with learned potentials"}, "ground_state": {"method": "r²SCAN", "program": "dft", "energy_above_hull_meV_per_atom": 23, "magnetic_order": "ferromagnetic", "kind_of_order_is_decided_in_this_method": false}, "notes_on_the_results": {"notes": ["In 10²¹ V/m², Vzz comes out as +10.9 (asymmetry 0.32) at Eu. That isn't given as a value, since the f shell isn't half full, and this calculation can't be relied on for which of its orbitals are filled.", "By Löwdin's projections, F1's p orbital along the axis of Vzz holds 1.85 electrons, and the two across it 1.87 each on average; F2's p orbital along the axis of Vzz holds 1.89 electrons, and the two across it 1.86 each on average; F3's p orbital along the axis of Vzz holds 1.89 electrons, and the two across it 1.85 each on average. These counts move charge from anions to cations, so they compare only between sites with like neighbours, and to about 0.03 electron. In our tests an imbalance of under 0.2 electron followed the gradient poorly.", "The remaining notes are on the crystal's structure and ground state.", "The crystal lies 23 meV per atom above another structure of this formula, one from our own calculations in space group C2/c too but with its atoms arranged differently.", "Its Eu has a moment of about 6 μB, which marks it as trivalent, or nearly so. The real trivalent ion has no moment in its ground state, since its orbital moment, which is left out here, cancels its spin. r²SCAN also puts its one empty majority-spin 4f level at or just above the Fermi level, which closes any real gap or makes it far too narrow.", "The magnetic order is undecided, since the lowest states are too close to rank with confidence.", "r²SCAN puts europium's filled 4f states too high, which often closes a gap, and then makes its magnetic order unreliable. In that functional the crystal's electrons nearly fill whole bands, so the real one may well be a semiconductor."]}, "run_times": {"this_property": ["r²SCAN single point with electric field gradients, 2 runs (14 atoms, spin-polarised): 54 s (480 k-points) and 5.5 min (1,050 k-points) on 16 vCPUs.", "r²SCAN single point (14 atoms, 480 k-points, spin-polarised): 2.6 min on 16 vCPUs (Intel Xeon).", "Together these used 2.4 vCPU-hours."]}}